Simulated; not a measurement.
{"formula": "Yb2MgReO6", "space_group": "P2_1/c", "property": "magnetic ground state among collinear orders", "method": {"name": "r²SCAN", "program": "dft", "known_error": "On compounds of Ce, Yb and the actinides in our tests, it told rightly whether a magnet has a net moment or is an antiferromagnet in 29 of 41, and gave moments to 30 of 43 that have no magnetic order. Its competing phases and elements may have used any of our builds. Put on one zero, their energies agreed within 0.13 meV per atom in nine of ten, but about one magnetic run in fifty ended in another state."}, "notes": ["The moments are spins alone, and a site's is that within a sphere whose radius is about 0.4 of its atom's shortest bond. That holds only a third to three quarters of a 4d or 5d ion's spin.", "A label such as O1 counts that element's sites, in the structure's order.", "The values with spin–orbit coupling rest on a further run, with no atom moved and the spins started along c. All the others leave it out.", "The polarisation is averaged over about 0.1 eV.", "r²SCAN binds trivalent Yb too weakly, by about 0.6 eV for each Yb atom beyond its usual error, and divalent YbCl₂ by 0.4, in our tests against measurement. It also puts Yb's filled 4f levels too high, which narrows the gap of a compound of divalent Yb or closes it.", "The magnetic orders were compared without spin–orbit coupling, which is strong on Re, and can change which is lowest.", "r²SCAN can give a metal moments that are too large, or that the real one lacks, and can choose the wrong order."], "caution": "Some of these results are doubtful; see the notes after them.", "structure": {"cell": {"a": 5.305, "b": 5.614, "c": 9.321, "beta": 124.76}, "sites": [["Yb", "4e", 0.2303, 0.0679, 0.7519], ["Mg", "2a", 0, 0, 0], ["Re", "2d", 0.5, 0, 0.5], ["O", "4e", 0.14, 0.193, 0.4413], ["O", "4e", 0.2545, 0.702, 0.4402], ["O", "4e", 0.3696, 0.0412, 0.2551]], "relaxed_in": "r²SCAN", "starting_structure": "a guess, made by putting other elements into another crystal's structure, and relaxing or resizing it with learned potentials"}, "values": {"magnetic_order": "ferrimagnetic", "kind_of_order_is_decided_in_this_method": true, "net_moment_μB_per_formula_unit": 1.0, "magnetisation_T": 0.1, "site_moments_μB": {"Yb": -0.62, "Re": 1.08, "O1": 0.05, "O2": 0.05, "O3": 0.06}, "spin_polarisation_at_fermi_level_percent": 100, "whole_band_gap_of_the_insulating_spin_eV": 2.39, "with_spin_orbit": {"sizes_of_spin_moments_μB": {"Yb": 0.53, "Re": 1.06}, "net_spin_moment_μB_per_formula_unit": 1.15}, "without_it_on_the_same_k_points": {"sizes_of_spin_moments_μB": {"Yb": 0.62, "Re": 1.08}, "net_spin_moment_μB_per_formula_unit": 1.0}, "list_of_orders": [{"order": "the ground state's order (spins opposed in none of the Re–Re pairs at 5.32 Å, none at 5.41 Å, none of the Yb–Yb pairs at 3.74 Å and all of the Re–Yb pairs at 3.12 Å)", "energy_meV_per_magnetic_atom": -50}, {"order": "spins opposed in all of the Re–Re pairs at 5.32 Å, all at 5.41 Å, none of the Yb–Yb pairs at 3.74 Å and all of the Re–Yb pairs at 3.12 Å", "energy_meV_per_magnetic_atom": -44}, {"order": "spins opposed in all of the Re–Re pairs at 5.32 Å, none at 5.41 Å, all of the Yb–Yb pairs at 3.74 Å and all of the Re–Yb pairs at 3.12 Å", "energy_meV_per_magnetic_atom": -42}, {"order": "parallel spins", "energy_meV_per_magnetic_atom": 0}]}, "ground_state": {"method": "r²SCAN", "program": "dft", "energy_above_hull_meV_per_atom": 29}, "notes_on_the_results": {"notes": ["By their coarse meshes of k-points, the list's energies can be several meV off.", "Spins are opposed in all of the Re–Yb pairs at 3.08 Å and in all at 3.21 Å.", "This is the lowest state found from 20 collinear starts. The list's distances and energies, per Yb or Re atom, are from rougher runs with fewer k-points, on the structure relaxed from parallel spins. With the two compared states relaxed and with the full k-points, this state lies 58 meV per Yb or Re atom below parallel spins. The list leaves out further states, from −40 up.", "It is a half-metal, with its gap in the minority spin.", "With an open 4f shell on Yb, the crystal may really have a gap: in our tests r²SCAN left none in NaYbS₂, to which HSE06 gave 2.2 eV."]}}